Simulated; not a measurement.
{"formula": "CuRu3O12", "space_group": "R3c", "property": "a calculation that gave no result", "of": {"calculation": "the electrons' response", "settings": {"functional": "hse06"}}, "method": {"name": "the electrons' response in HSE06, for the crystal as relaxed in r²SCAN", "program": "dft"}, "notes": ["The remaining notes are on the crystal's structure and ground state.", "r²SCAN binds monovalent Cu in oxides too weakly against divalent Cu and the metal, by about 0.1 eV for each Cu atom in our test against measurement. So it makes Cu₂O unstable against CuO and Cu, though the real one is stable.", "r²SCAN can choose the wrong magnetic order, or give one to a crystal that really has none."], "caution": "The crystal's structure or ground state is in some doubt; see the notes after the results.", "structure": {"cell": {"a": 8.558, "c": 27.471}, "sites": [["Cu", "6a", 0, 0, 0], ["Ru", "18b", 0.0222, 0.4043, 0.254], ["O", "18b", 0.1158, 0.2298, 0.5386], ["O", "18b", 0.1399, 0.3739, 0.8983], ["O", "18b", 0.1954, 0.4246, 0.2883], ["O", "18b", 0.235, 0.4459, 0.6226]], "relaxed_in": "r²SCAN", "starting_structure": "a calculated one from the Alexandria database"}, "ground_state": {"method": "r²SCAN", "program": "dft", "energy_above_hull_meV_per_atom": 103, "magnetic_order": "ferrimagnetic", "kind_of_order_is_decided_in_this_method": false}, "notes_on_the_results": {"notes": ["It was stopped before it finished.", "The remaining notes are on the crystal's structure and ground state.", "The magnetic order is undecided, since the lowest states are too close to rank with confidence.", "In r²SCAN, a gap as narrow as this crystal's is often half the real one, or less."]}, "run_times": {"this_calculation": ["HSE06 single point (32 atoms, 16 k-points, spin-polarised): 98 s on 16 vCPUs (AMD EPYC).", "HSE06 DFPT permittivity and Born charges with their ground state, unfinished (32 atoms, 16 k-points, spin-polarised): 10 h on 32 vCPUs (AMD EPYC).", "Together these used 320 vCPU-hours."]}}